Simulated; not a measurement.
{"formula": "LaMoN3", "space_group": "Ama2", "property": "relaxed structure and formation energy", "method": {"name": "r²SCAN", "program": "dft", "known_error": "On compounds other than oxides and halides in our tests, it missed measured formation enthalpies by 0.06 eV per atom and volumes by 1.6% on average. Its competing phases and elements may have used any of our builds. Put on one zero, their energies agreed within 0.13 meV per atom in nine of ten, but about one magnetic run in fifty ended in another state."}, "notes": ["A learned potential took the relaxation's first steps, and DFT finished it. No distortion of lower symmetry was looked for, except any that an order of spins or orbitals brings, so the crystal may be unstable against one.", "The hull is built from a list of measured and predicted phases of these elements, in the same method. Most of those were relaxed by a learned potential and then loosely by DFT, which in a few left the potential's cell as it was.", "In our tests the cohesive energies of 22 transition metals missed by 0.4 eV per atom on average, and a compound carries its elements' errors in proportion.", "A label such as N1 counts that element's sites, in the structure's order.", "The formation energy is relative to double hcp La, bcc Mo and N₂ molecules.", "The relaxed crystal is itself among the listed phases, one from the Materials Project.", "The gap in r²SCAN is typically 20 to 30% too narrow, by our tests."], "values": {"formation_energy_eV_per_atom": -1.082, "energy_above_hull_meV_per_atom": 18, "cohesive_energy_eV_per_atom": 5.87, "band_gap_eV": 1.16, "gap_is_direct": false, "least_direct_gap_eV": 1.27, "density_g_per_cm3": 5.65, "volume_Å3_per_atom": 16.27, "magnetic_order": "none", "dimensions_of_bonding": 3, "is_polar": true, "nearest_neighbours_Å": {"Mo–N": 1.78, "La–N": 2.45}, "neighbours": {"La": "7 N at 2.45 to 3.01 Å, 3 Mo (1 at 3.44 and 2 at 3.47 Å) and 2 La at 3.96 Å [2 more Mo at 3.93 Å]", "Mo": "5 N (2 at 1.78 to 1.83 and 3 at 2.06 to 2.09 Å, the nearest two 105° apart), 2 Mo at 3.19 Å and 3 La (1 at 3.44 and 2 at 3.47 Å)", "N1": "3 Mo (2 at 2.06 and 1 at 2.09 Å) and 1 La at 2.76 Å", "N2": "1 Mo at 1.83 Å and 3 La (2 at 2.45 and 1 at 2.47 Å)", "N3": "1 Mo at 1.78 Å and 3 La (2 at 2.56 and 1 at 3.01 Å)"}, "lowest_mixture_of_other_formulas": [{"formula": "La2MoN4", "space_group": "P2_1/c", "share_of_atoms": 0.7, "formation_energy_eV_per_atom": -1.37, "structure_is_by_analogy": true}, {"formula": "Mo5N6", "space_group": "P6_3/mcm", "share_of_atoms": 0.22, "formation_energy_eV_per_atom": -0.595, "structure_is_by_analogy": true}, {"formula": "N2", "space_group": "Pa-3", "share_of_atoms": 0.08, "formation_energy_eV_per_atom": -0.016, "structure_is_from": "the Materials Project"}], "energy_above_that_mixture_meV_per_atom": 9}, "structure": {"cell": {"a": 3.956, "b": 14.318, "c": 5.746}, "sites": [["La", "4b", 0.25, 0.1731, 0], ["Mo", "4b", 0.25, 0.4128, 0.0511], ["N", "4b", 0.25, 0.0564, 0.6167], ["N", "4b", 0.25, 0.3134, 0.251], ["N", "4b", 0.25, 0.3618, 0.7684]], "relaxed_in": "r²SCAN", "before_relaxation": {"source": "a calculated one from the Materials Project", "space_group": "Ama2", "cell": {"a": 3.962, "b": 14.295, "c": 5.747}, "sites": [["La", "4b", 0.25, 0.1742, 0], ["Mo", "4b", 0.25, 0.4124, 0.0514], ["N", "4b", 0.25, 0.0568, 0.6141], ["N", "4b", 0.25, 0.3139, 0.2539], ["N", "4b", 0.25, 0.3588, 0.7717]]}}, "notes_on_the_results": {"notes": ["Through its 7 N, La shares edges with 6 La and 3 Mo, and corners with 3 Mo. Through its 5 N, Mo shares edges with 3 La and 2 Mo, and corners with 3 La and 2 Mo (Mo–N–Mo 147°).", "The crystal lies 18 meV per atom above another structure of this formula, one from the Materials Project in space group C2/c. That structure has a formation energy of −1.101 eV per atom and 16.3 Å³ per atom, and is listed with 20 atoms in its primitive cell. On its own mesh of k-points, that structure's gap is 2.4 eV in r²SCAN.", "No moments survive from a start with parallel spins.", "The band gap is indirect, from a point near k = (0.31, 0.01, 0.01) to the zone-boundary point k = (0, 1, 0). The least direct gap lies at the zone-boundary point k = (0, 1, 0). Here k is in the reciprocal axes of the conventional cell."]}, "run_times": {"relaxation_and_ground_state": ["The learned potential PET-MAD, first guess at the structure, which DFT may not use (10 atoms): 18 s on 4 vCPUs (AMD EPYC).", "r²SCAN single point, 2 runs (10 atoms): 11 s (240 k-points) and 13 s (60 k-points, spin-polarised) on 4 vCPUs (AMD EPYC).", "r²SCAN relaxation (10 atoms, 60 k-points, 8 steps): 16 s on 4 vCPUs (AMD EPYC).", "r²SCAN single point with band energies, 4 runs (10 atoms, 60 k-points): from 10 s (bands at 25 k-points) to 12 s (bands at 78 k-points) on 4 vCPUs (AMD EPYC), summing to 43 s.", "Together these used 6.7 vCPU-minutes."]}}